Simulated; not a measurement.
{"formula": "Ag2Ga2Se3S", "space_group": "C2", "property": "point defect", "of": {"defect": "N on Se's site", "site": ["Se", "4c", 0.2429, 0.2359, 0.2699]}, "method": {"name": "DD-RSH-CAM supercell at one k-point, with the atoms held where r²SCAN left them after a search in PBEsol, and corrected for its size", "program": "VASP 6.6.1, with our DFT code for the band gap and the permittivities, and pydefect 0.10.1 for the correction", "known_error": "Four deep acceptors' levels were 0.4 to 1.2 eV deeper than measured."}, "notes": ["Only the nearest neighbours are listed, so longer bonds may be left out.", "The remaining notes are on the crystal's structure and ground state.", "r²SCAN puts Cu's and Ag's filled d levels too high, so such a compound's gap is typically 0.6 to 1.1 eV too narrow, and can close."], "caution": "Some of these results are doubtful; see the notes after them.", "structure": {"cell": {"a": 12.29, "b": 6.011, "c": 5.883, "beta": 118.43}, "sites": [["Ag", "4c", 0.1139, 0, 0.8276], ["Ga", "4c", 0.1246, 0.4961, 0.3764], ["Se", "2a", 0, 0.7206, 0], ["Se", "4c", 0.2429, 0.2359, 0.2699], ["S", "2b", 0, 0.3002, 0.5]], "relaxed_in": "r²SCAN", "starting_structure": "a calculated one from the Materials Project"}, "values": {"host_band_gap_eV": 2.11, "stable_charges": [0, -1], "transition_levels": [{"charges": "0/-1", "above_valence_band_eV": 0.46, "below_conduction_band_eV": 1.65}]}, "ground_state": {"method": "r²SCAN", "program": "our DFT code", "energy_above_hull_meV_per_atom": 2, "magnetic_order": "none"}, "notes_on_the_results": {"notes": ["Charges from +1 to −1 were calculated, in a supercell of 48 atoms whose images lie 10.9 Å apart. There, at one mean-value k-point, away from Γ, VASP relaxed seven defect structures with PBEsol, and then, with r²SCAN, the best at each charge that the defect held. A relaxation stops, often at its first step in the second functional, once it is predicted to gain under 4 meV more in the first or 8 meV in the second, and that gain is counted. One that runs out of steps may have up to 50 meV left. The size correction (after Kumagai and Oba) uses a static permittivity of 10.1 to 10.4 by axis. Of two sites it is on the one that is lowest at a charge of −1, by 0.02 eV in PBEsol. Its other charges were started only there, and on another site its levels may differ.", "VASP then ran DD-RSH-CAM on three of the defect's structures and on the perfect cell, with the atoms held. Those are the states that were stable in r²SCAN or might become so, and the hybrid hasn't tested any other charge. The valence-band top is the perfect cell's highest level, moved by r²SCAN's step from its k-point to the true top, and the gap of 2.1 eV is DD-RSH-CAM's by our DFT code. DD-RSH-CAM's share of exact exchange falls from 100% at short range to 14% at long range, which is the inverse of the crystal's electronic permittivity, and is half way between at 0.4 Å.", "As the Fermi level rises through the gap, the defect's charge goes from 0 to −1. (0/−1) lies 0.46 eV above the valence-band top and 1.65 eV below the conduction-band bottom. No positive state was found to be stable in the gap (though the crossing (+1/0) lies only 0.29 eV inside the valence band).", "Counting from the valence-band top, the study from r²SCAN's energies, in HSE06's gap of 1.6 eV, has (0/−1) at 0.03 eV. That puts (0/−1) 1.62 eV below HSE06's conduction-band bottom.", "At a charge of −1, it has 2 Ga at 1.88 Å and 2 Ag at 2.24 to 2.28 Å, where Se had 2 Ga at 2.41 Å and 2 Ag at 2.63 to 2.71 Å, and lies 0.3 Å off the site. At a charge of 0, with one unpaired electron and 54% of the atoms' spin on one N, it has 2 Ga at 1.90 Å and 2 Ag at 2.24 to 2.27 Å, where Se had 2 Ga at 2.41 Å and 2 Ag at 2.63 to 2.71 Å, and lies 0.3 Å off the site.", "At a charge of 0, DD-RSH-CAM leaves a force of 0.9 eV/Å, net of any in the perfect cell, on an atom, so that state might gain up to some tenths of an eV by relaxing.", "At a charge of +1 at least one starting structure didn't settle, or rearranged the whole cell, and is left out."]}, "run_times": {"this_property": ["Our DFT code, r²SCAN DFPT permittivity and Born charges with their ground state (8 atoms, 135 k-points, 594-point k-mesh for the density and further k-points of its own for the field's response): 3.6 min on 16 vCPUs (AMD EPYC).", "Our DFT code, RPA@r²SCAN dielectric matrix at one q-point with its ground state (8 atoms, 4 k-points, 797 empty bands, 150 eV screening cutoff): 16 s on 16 vCPUs (AMD EPYC).", "Our DFT code, DD-RSH-CAM single point (8 atoms, 75 k-points): 1.8 min on 16 vCPUs (AMD EPYC).", "Our DFT code, DD-RSH-CAM's screened stand-in single point with band energies (8 atoms, 75 k-points, bands at 1 k-point): 1.8 min on 16 vCPUs (AMD EPYC).", "Our DFT code, r²SCAN single point (8 atoms, 60 k-points): 11 s on 4 vCPUs (AMD EPYC).", "Our DFT code, HSE06 single point with band energies (8 atoms, 75 k-points, bands at 1 k-point): 1.7 min on 16 vCPUs (AMD EPYC).", "Our DFT code, r²SCAN single point with band energies (8 atoms, 5×5×5 k-mesh, bands at 4 k-points): 20 s on 4 vCPUs (AMD EPYC).", "Our DFT code, r²SCAN DFPT Γ-point phonons, permittivity and Born charges with their ground state (8 atoms, 135 k-points, 594-point k-mesh for the density and further k-points of its own for the field's response): 5.2 min on 16 vCPUs (AMD EPYC).", "pydefect, finite-size charge corrections, 13 runs: 2 s each on 4 vCPUs, summing to 26 s.", "Its runs, timed or not, include those on the perfect crystal, and the semilocal search for the defect's structures."]}}